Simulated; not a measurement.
{"formula": "ZnMo2O4", "space_group": "Fd-3m", "property": "band gap", "method": {"name": "HSE06, without phonons or spin–orbit coupling", "program": "dft", "known_error": "In our one test on a magnet of a 4d or 5d metal HSE06's gap was about 2 eV wider than the measured one, and in 44 magnetic insulators of 3d metals it missed by 0.7 eV on average."}, "notes": ["Whether the gap is direct is judged in the zone of the magnetic cell, which is twice as large as the crystal's primitive cell and folds its bands.", "An atomic sphere holds only a third to three quarters of a 4d or 5d ion's spin.", "The remaining notes are on the crystal's structure and ground state.", "The gap in r²SCAN+U may be too narrow, but a U on Mo or W can also open a gap in a crystal that is really a metal.", "r²SCAN+U can choose the wrong magnetic order, or give one to a crystal that really has none."], "caution": "Some of these results are doubtful; see the notes after them.", "structure": {"origin_choice": 2, "cell": {"a": 8.763}, "sites": [["Zn", "8a", 0.125, 0.125, 0.125], ["Mo", "16d", 0.5, 0.5, 0.5], ["O", "32e", 0.2558, 0.2558, 0.2558]], "relaxed_in": "r²SCAN+U (U = 2.7 eV on Mo)", "starting_structure": "a calculated one from the Materials Project"}, "values": {"band_gap_eV": 2.45, "gap_type": "indirect", "least_direct_gap_eV": 2.48, "sizes_of_the_largest_moments_within_atomic_spheres_μB": {"Mo": 1.65}}, "ground_state": {"method": "r²SCAN+U", "program": "dft", "energy_above_hull_meV_per_atom": 0, "band_gap_eV": 2.44, "magnetic_order": "antiferromagnetic"}, "notes_on_the_results": {"notes": ["HSE06 can hold up moments and open a false gap in a compound of a 4d or 5d metal that is really a metal, as many ruthenates and molybdates are.", "The remaining notes are on the crystal's structure and ground state.", "The crystal's relaxation began in space group R-3m with 14 atoms in the primitive cell, and ended within 0.03 Å of the higher symmetry of space group Fd-3m.", "In its magnetic order, a distortion strains the crystal by up to 0.9% and shifts atoms by up to 0.04 Å, which is averaged out in the structure that is given.", "A U works against bonds between atoms of Mo or W, and favours moments in their place: in our tests with r²SCAN, it removed the pairs of MoO₂'s measured structure, and took the real La₂Mo₂O₇ from 9 to 67 meV per atom above the hull. Here such atoms have moments and lie near enough to bond, so those moments, the structure and any gap may be false, and the crystal may seem more stable than it is."]}, "run_times": {"this_property": ["HSE06 single point with band energies (28 atoms, 32 k-points, bands at 2 k-points, spin-polarised): 4.0 min on 16 vCPUs (AMD EPYC).", "PBEsol+U single point (28 atoms, 8 k-points, spin-polarised): 7 s on 4 vCPUs (AMD EPYC).", "HSE06 single point (28 atoms, 32 k-points, spin-polarised): 3.0 min on 16 vCPUs (AMD EPYC).", "Together these used 1.9 vCPU-hours."]}}